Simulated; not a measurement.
{"material": "amorphous Si₁O₀.₄₄N₁.₀₄ on InAlAs₂", "family": "amorphous insulators on silicon, germanium and other cubic channels", "design": {"channel": "InAlAs2", "host": "Si", "guest": null, "share": 0.2, "nitrogen": 0.7}, "what": "one periodic stack of amorphous Si₁O₀.₄₄N₁.₀₄ and InAlAs₂(001), with two interfaces", "formula": "Al24In24As40N82O35Si73", "method": "A stack is periodic, with two abrupt interfaces on InAlAs₂(001), and has no native oxide, interlayer, hydrogen or fixed charge. Both of the channel's faces end in Al and In. The insulator has just enough extra anions to take the electrons of the faces' cut bonds. The channel is an unstrained, ordered cell of eight atoms, and not a random alloy. The insulator was melted and quenched between the faces by the learned potential PET-MAD, with every mass set to 25 u, under restraints that keep the channel whole, its back bonds free of anions, the anions apart and the film unpolarised. Then r²SCAN relaxed it for up to about eight steps at one k-point, with the channel's inner planes held, and lined up the two sides by the potentials at their atoms. The insulator's edges are medians over 5 cells of the glass alone, which PET-MAD quenched and r²SCAN relaxed. They are from PBE0 with 1/ε∞ of exact exchange, in one snapshot of PET-MAD's zero-point and 300 K vibrations. The channel's edges are HSE06's at r²SCAN's lattice, with the valence edge raised as spin–orbit coupling raises r²SCAN's. The code is our DFT code, but for the channel's lattice and spin–orbit shift and the glass's ε∞, which are VASP's.", "check_against_measurements": {"summary": "This method failed its check, against internal photoemission from one group on 12 channels and photoemission from seven groups on silicon. Between channels, a change in the insulator's conduction edge over the channel's valence edge was 0.68 eV off (root mean square), where 0.5 was allowed and predicting no change gives 0.70. A change of insulator was 0.69 eV off for electrons, against 0.64, and 0.87 for holes, against 0.92. Without silica, both were about twice as far off as predicting no change. Against internal photoemission, the conduction edges of insulators other than silica lay 0.5 eV too low on silicon, on average, and 0.5 eV too high on germanium. Barriers for holes were 0.7 eV too high on average, and Al₂O₃'s and HfO₂'s on silicon 0.9 to 2.3 eV too high. Nine of the alloy channels weren't compared, SiGe among them. The channel's gap, which the barrier for electrons subtracts, is unchecked, as are the density, the permittivity and the bonds.", "properties": {}}, "caveats": ["The potential feels no long-range field, and it sets where the ions near the interface end up, and so the interface's dipole. Melting eight pairs again in r²SCAN moved their mean barriers by up to 0.7 eV, and the standard errors leave that out.", "A stack has a gap if r²SCAN gives it over 0.3 eV at its one k-point. The others are averaged in, and the mean is unsound if they are the majority.", "By our own rule, a cell is partly crystallised if its cations' strongest Bragg peak is over half a perfect crystal's. Glassy ones have 0.15 to 0.4 of it, and some lie between.", "The hybrid's gaps of these glasses can miss those of real films by about 2 eV either way. Silica's is 9.9 eV against a measured 8.9 (Afanas'ev and Stesmans, 2000)."], "this_stack": {"electron_barrier_ev": 2.467, "hole_barrier_ev": 1.961, "r2scan_gap_at_one_k_point_ev": 1.525}, "mean_of_all_stacks": {"electron_barrier_ev": 2.588, "hole_barrier_ev": 1.84, "percent_with_a_gap": 50.0}, "partly_crystallised": false, "strongest_bragg_peak_of_the_cations": 0.147, "mean_atom_of_the_channel_faces": {"bonds_to_insulator_anions": 1.938, "bonds_to_insulator_cations": 0.25, "bonds_along_the_face": 0.0, "share_with_under_four_bonds": 0.25}, "largest_force_left_ev_angstrom": 0.133, "quench_ps": 13.8, "structure_from_learned_potential": {"lattice_angstrom": [[11.771, 0.0, 0.0], [0.0, 11.771, 0.0], [0.0, 0.0, 33.868]], "sites_fractional": [["Al", 0.0032, 0.0381, 0.4243], ["In", 0.2581, 0.2372, 0.4352], ["Al", 0.0596, 0.5152, 0.4543], ["In", 0.2632, 0.7801, 0.4419], ["Al", 0.4763, 0.9652, 0.4188], ["In", 0.759, 0.2968, 0.432], ["Al", 0.4748, 0.466, 0.432], ["In", 0.7745, 0.7718, 0.431], ["As", 0.1176, 0.3781, 0.3978], ["As", 0.3875, 0.1235, 0.3869], ["As", 0.1158, 0.8852, 0.3925], ["As", 0.3823, 0.6318, 0.396], ["As", 0.6121, 0.3848, 0.3856], ["As", 0.8747, 0.1524, 0.386], ["As", 0.6261, 0.8696, 0.3848], ["As", 0.9249, 0.6336, 0.3993], ["Al", 0.0079, 0.2653, 0.3475], ["In", 0.2489, 0.9989, 0.3456], ["Al", 0.0095, 0.7552, 0.3486], ["In", 0.25, 0.5034, 0.351], ["Al", 0.5026, 0.251, 0.3457], ["In", 0.753, 0.0074, 0.3451], ["Al", 0.4975, 0.7427, 0.3475], ["In", 0.7684, 0.5184, 0.3514], ["As", 0.1142, 0.125, 0.3041], ["As", 0.3858, 0.375, 0.3041], ["As", 0.1142, 0.625, 0.3041], ["As", 0.3858, 0.875, 0.3041], ["As", 0.6142, 0.125, 0.3041], ["As", 0.8858, 0.375, 0.3041], ["As", 0.6142, 0.625, 0.3041], ["As", 0.8858, 0.875, 0.3041], ["Al", 0.0, 0.0, 0.2607], ["In", 0.25, 0.25, 0.2607], ["Al", 0.0, 0.5, 0.2607], ["In", 0.25, 0.75, 0.2607], ["Al", 0.5, 0.0, 0.2607], ["In", 0.75, 0.25, 0.2607], ["Al", 0.5, 0.5, 0.2607], ["In", 0.75, 0.75, 0.2607], ["As", 0.1142, 0.375, 0.2172], ["As", 0.3858, 0.125, 0.2172], ["As", 0.1142, 0.875, 0.2172], ["As", 0.3858, 0.625, 0.2172], ["As", 0.6142, 0.375, 0.2172], ["As", 0.8858, 0.125, 0.2172], ["As", 0.6142, 0.875, 0.2172], ["As", 0.8858, 0.625, 0.2172], ["Al", 0.0, 0.25, 0.1738], ["In", 0.25, 0.0, 0.1738], ["Al", 0.0, 0.75, 0.1738], ["In", 0.25, 0.5, 0.1738], ["Al", 0.5, 0.25, 0.1738], ["In", 0.75, 0.0, 0.1738], ["Al", 0.5, 0.75, 0.1738], ["In", 0.75, 0.5, 0.1738], ["As", 0.1142, 0.125, 0.1303], ["As", 0.3858, 0.375, 0.1303], ["As", 0.1142, 0.625, 0.1303], ["As", 0.3858, 0.875, 0.1303], ["As", 0.6142, 0.125, 0.1303], ["As", 0.8858, 0.375, 0.1303], ["As", 0.6142, 0.625, 0.1303], ["As", 0.8858, 0.875, 0.1303], ["Al", 0.003, 0.0022, 0.0888], ["In", 0.253, 0.2541, 0.083], ["Al", 0.008, 0.4878, 0.0873], ["In", 0.2587, 0.7447, 0.0881], ["Al", 0.5008, 0.9989, 0.0887], ["In", 0.7532, 0.2524, 0.0835], ["Al", 0.5072, 0.4863, 0.0851], ["In", 0.7467, 0.7501, 0.0905], ["As", 0.1182, 0.3774, 0.0368], ["As", 0.4077, 0.1258, 0.0425], ["As", 0.1204, 0.8774, 0.0488], ["As", 0.4019, 0.6211, 0.0445], ["As", 0.6143, 0.3574, 0.0314], ["As", 0.9111, 0.1346, 0.0428], ["As", 0.6151, 0.8737, 0.0482], ["As", 0.8824, 0.618, 0.0536], ["Al", 0.0449, 0.2156, 0.989], ["In", 0.2519, 0.0091, 0.0083], ["Al", 0.9844, 0.7589, 0.0139], ["In", 0.2238, 0.5575, 0.0042], ["Al", 0.5424, 0.1678, 0.986], ["In", 0.7726, 0.9956, 0.0127], ["Al", 0.5252, 0.7418, 0.0014], ["In", 0.754, 0.5135, 0.0034], ["Si", 0.2582, 0.1006, 0.5325], ["N", 0.7272, 0.876, 0.9247], ["O", 0.1553, 0.6993, 0.7136], ["N", 0.0293, 0.09, 0.6001], ["Si", 0.8317, 0.1651, 0.5429], ["Si", 0.7668, 0.4613, 0.6853], ["Si", 0.8873, 0.4062, 0.8354], ["N", 0.8288, 0.1779, 0.7355], ["N", 0.088, 0.8713, 0.5696], ["N", 0.1692, 0.1368, 0.9756], ["N", 0.6456, 0.5658, 0.7976], ["N", 0.3025, 0.5275, 0.6151], ["Si", 0.3541, 0.7687, 0.8425], ["N", 0.1098, 0.0528, 0.5241], ["N", 0.7562, 0.9135, 0.8472], ["Si", 0.8873, 0.3899, 0.5112], ["N", 0.0874, 0.4748, 0.9304], ["Si", 0.7843, 0.3736, 0.5987], ["Si", 0.0257, 0.554, 0.5483], ["Si", 0.3874, 0.6555, 0.9307], ["Si", 0.7707, 0.6309, 0.8108], ["N", 0.419, 0.3151, 0.6102], ["O", 0.2263, 0.959, 0.6172], ["Si", 0.5355, 0.5886, 0.6806], ["N", 0.7803, 0.4198, 0.477], ["Si", 0.1286, 0.5672, 0.718], ["Si", 0.7264, 0.9583, 0.6601], ["N", 0.0305, 0.0625, 0.7183], ["N", 0.6321, 0.4051, 0.5984], ["N", 0.2831, 0.5685, 0.9435], ["N", 0.0045, 0.4748, 0.5045], ["Si", 0.9584, 0.5354, 0.6427], ["Si", 0.5293, 0.3425, 0.7062], ["Si", 0.9924, 0.1537, 0.8984], ["N", 0.4547, 0.6299, 0.7226], ["O", 0.6886, 0.6146, 0.4359], ["N", 0.2135, 0.7144, 0.6236], ["Si", 0.6303, 0.9933, 0.9289], ["N", 0.4006, 0.3441, 0.4506], ["Si", 0.76, 0.7945, 0.9641], ["N", 0.8464, 0.4275, 0.6427], ["N", 0.343, 0.8245, 0.7531], ["Si", 0.5317, 0.3135, 0.5772], ["Si", 0.377, 0.3214, 0.4992], ["N", 0.8198, 0.2263, 0.5893], ["N", 0.6818, 0.5843, 0.6788], ["O", 0.1549, 0.8141, 0.4905], ["O", 0.0398, 0.2886, 0.7067], ["Si", 0.3921, 0.8657, 0.9265], ["N", 0.8947, 0.6556, 0.6551], ["N", 0.3089, 0.9571, 0.5289], ["N", 0.8877, 0.9674, 0.7752], ["Si", 0.2531, 0.5779, 0.5096], ["N", 0.8074, 0.6849, 0.8594], ["N", 0.8182, 0.9957, 0.6225], ["N", 0.0743, 0.6564, 0.9883], ["Si", 0.4024, 0.1706, 0.6035], ["N", 0.043, 0.5205, 0.6002], ["O", 0.0501, 0.5347, 0.7554], ["Si", 0.3457, 0.4053, 0.6393], ["O", 0.5611, 0.2577, 0.8551], ["N", 0.5053, 0.3427, 0.5288], ["Si", 0.598, 0.0755, 0.5446], ["Si", 0.1459, 0.8459, 0.6208], ["N", 0.721, 0.6363, 0.5145], ["O", 0.1598, 0.1277, 0.6586], ["O", 0.7597, 0.8093, 0.5588], ["N", 0.6642, 0.6834, 0.97], ["O", 0.4337, 0.7035, 0.809], ["N", 0.4909, 0.9885, 0.7144], ["N", 0.9194, 0.0316, 0.47], ["Si", 0.5903, 0.2124, 0.9009], ["Si", 0.2248, 0.4681, 0.9161], ["O", 0.6249, 0.0571, 0.6555], ["Si", 0.4801, 0.4819, 0.5209], ["Si", 0.7433, 0.4, 0.8949], ["N", 0.9774, 0.3416, 0.8018], ["N", 0.3006, 0.9768, 0.9425], ["O", 0.6723, 0.3124, 0.9214], ["Si", 0.3886, 0.5014, 0.7256], ["N", 0.4995, 0.6287, 0.6342], ["Si", 0.2469, 0.8968, 0.7852], ["N", 0.5285, 0.1664, 0.5761], ["Si", 0.0116, 0.1289, 0.4911], ["O", 0.0688, 0.0435, 0.9132], ["N", 0.3373, 0.4619, 0.5144], ["N", 0.7166, 0.1146, 0.5165], ["N", 0.4478, 0.4465, 0.6802], ["N", 0.8466, 0.424, 0.7306], ["N", 0.8974, 0.4443, 0.8878], ["O", 0.088, 0.1467, 0.451], ["O", 0.1852, 0.5877, 0.4674], ["Si", 0.4368, 0.9186, 0.5035], ["O", 0.9263, 0.6548, 0.9262], ["O", 0.352, 0.6794, 0.5095], ["Si", 0.4524, 0.706, 0.5422], ["Si", 0.7601, 0.6834, 0.6435], ["Si", 0.0756, 0.2324, 0.8174], ["N", 0.8622, 0.8352, 0.9928], ["N", 0.2709, 0.1458, 0.5817], ["Si", 0.7668, 0.0608, 0.8602], ["Si", 0.1914, 0.075, 0.9307], ["N", 0.2485, 0.946, 0.6998], ["Si", 0.8466, 0.5904, 0.8941], ["Si", 0.683, 0.7829, 0.5185], ["O", 0.2149, 0.259, 0.8185], ["Si", 0.1503, 0.8357, 0.7115], ["N", 0.7458, 0.8705, 0.485], ["O", 0.2526, 0.5053, 0.7295], ["Si", 0.779, 0.8912, 0.7978], ["Si", 0.7573, 0.306, 0.7383], ["N", 0.8765, 0.5279, 0.8071], ["Si", 0.7984, 0.5936, 0.5558], ["N", 0.5346, 0.8065, 0.5216], ["Si", 0.5913, 0.5545, 0.5983], ["N", 0.4023, 0.8932, 0.4564], ["Si", 0.1744, 0.5852, 0.5994], ["N", 0.7556, 0.354, 0.8483], ["Si", 0.9532, 0.1781, 0.7059], ["N", 0.2938, 0.2046, 0.5013], ["Si", 0.599, 0.45, 0.7785], ["Si", 0.0102, 0.5773, 0.9557], ["N", 0.0683, 0.5, 0.6781], ["Si", 0.1214, 0.3657, 0.6794], ["O", 0.9243, 0.649, 0.5513], ["Si", 0.1751, 0.8949, 0.5267], ["Si", 0.6193, 0.6307, 0.9229], ["O", 0.782, 0.7542, 0.7881], ["N", 0.6397, 0.0505, 0.9752], ["O", 0.6328, 0.9724, 0.5743], ["Si", 0.9424, 0.4579, 0.768], ["Si", 0.4516, 0.7356, 0.7597], ["O", 0.5127, 0.0324, 0.5098], ["N", 0.3677, 0.7513, 0.8918], ["Si", 0.1729, 0.0876, 0.613], ["Si", 0.6963, 0.5438, 0.4758], ["Si", 0.974, 0.3849, 0.9291], ["N", 0.664, 0.0909, 0.8943], ["Si", 0.0174, 0.998, 0.5618], ["N", 0.2786, 0.3773, 0.8869], ["Si", 0.7868, 0.0371, 0.7475], ["Si", 0.7289, 0.805, 0.8781], ["O", 0.4976, 0.2116, 0.7003], ["O", 0.6128, 0.7281, 0.8886], ["N", 0.279, 0.139, 0.8942], ["N", 0.7207, 0.6181, 0.5983], ["Si", 0.3579, 0.958, 0.7318], ["N", 0.1149, 0.8868, 0.7611], ["N", 0.7053, 0.8245, 0.638], ["N", 0.8874, 0.1075, 0.8737], ["O", 0.5711, 0.7965, 0.7487], ["N", 0.1641, 0.6006, 0.5482], ["O", 0.5516, 0.512, 0.4787], ["N", 0.2446, 0.3364, 0.6635], ["N", 0.0744, 0.2402, 0.8689], ["O", 0.3073, 0.021, 0.7718], ["O", 0.392, 0.7501, 0.5821], ["Si", 0.3588, 0.6633, 0.6179], ["N", 0.9262, 0.2411, 0.5126], ["Si", 0.6104, 0.9238, 0.7358], ["N", 0.4911, 0.9633, 0.9122], ["N", 0.8829, 0.0218, 0.5453], ["O", 0.4982, 0.5714, 0.9259], ["Si", 0.81, 0.9927, 0.4996], ["Si", 0.3971, 0.0814, 0.9174], ["N", 0.972, 0.2483, 0.9407], ["N", 0.5156, 0.579, 0.5553], ["Si", 0.8921, 0.1219, 0.6183], ["N", 0.8311, 0.4437, 0.5561], ["N", 0.4821, 0.4133, 0.7513], ["O", 0.9047, 0.1769, 0.6615], ["O", 0.0577, 0.1102, 0.7952], ["N", 0.6659, 0.3181, 0.7785], ["Si", 0.6714, 0.259, 0.8246], ["Si", 0.2242, 0.2581, 0.8683], ["N", 0.2561, 0.8584, 0.8318], ["N", 0.4835, 0.1899, 0.9345], ["Si", 0.7361, 0.8992, 0.5938], ["Si", 0.0256, 0.0035, 0.7656], ["Si", 0.1292, 0.0149, 0.6839], ["O", 0.7272, 0.137, 0.8213], ["N", 0.6718, 0.3532, 0.6993], ["N", 0.0763, 0.8805, 0.6667], ["N", 0.7366, 0.9517, 0.709], ["O", 0.9123, 0.4693, 0.9654], ["N", 0.6751, 0.9782, 0.776], ["N", 0.4222, 0.7674, 0.9623], ["Si", 0.5077, 0.0884, 0.6774], ["O", 0.4098, 0.0945, 0.6438], ["N", 0.7214, 0.5332, 0.9128]]}, "structure_after_r2scan": {"lattice_angstrom": [[11.771, 0.0, 0.0], [0.0, 11.771, 0.0], [0.0, 0.0, 33.868]], "sites_fractional": [["Al", 0.9941, 0.0396, 0.424], ["In", 0.2492, 0.2357, 0.4346], ["Al", 0.0488, 0.519, 0.4538], ["In", 0.2538, 0.779, 0.4421], ["Al", 0.4697, 0.9647, 0.4194], ["In", 0.7498, 0.2932, 0.4326], ["Al", 0.4662, 0.4637, 0.4313], ["In", 0.7674, 0.7696, 0.4315], ["As", 0.1096, 0.3786, 0.3979], ["As", 0.3832, 0.1234, 0.3875], ["As", 0.1096, 0.8859, 0.3931], ["As", 0.3773, 0.6324, 0.3963], ["As", 0.6058, 0.3825, 0.3854], ["As", 0.8676, 0.1543, 0.3853], ["As", 0.6209, 0.8693, 0.3855], ["As", 0.9204, 0.6341, 0.3996], ["Al", 0.0056, 0.2636, 0.3475], ["In", 0.2465, 0.9966, 0.3461], ["Al", 0.0081, 0.755, 0.3486], ["In", 0.2473, 0.502, 0.3515], ["Al", 0.4994, 0.2479, 0.3455], ["In", 0.7499, 0.0044, 0.3453], ["Al", 0.4947, 0.7413, 0.3477], ["In", 0.7647, 0.5154, 0.3525], ["As", 0.1142, 0.125, 0.3041], ["As", 0.3858, 0.375, 0.3041], ["As", 0.1142, 0.625, 0.3041], ["As", 0.3858, 0.875, 0.3041], ["As", 0.6142, 0.125, 0.3041], ["As", 0.8858, 0.375, 0.3041], ["As", 0.6142, 0.625, 0.3041], ["As", 0.8858, 0.875, 0.3041], ["Al", 0.0, 0.0, 0.2607], ["In", 0.25, 0.25, 0.2607], ["Al", 0.0, 0.5, 0.2607], ["In", 0.25, 0.75, 0.2607], ["Al", 0.5, 0.0, 0.2607], ["In", 0.75, 0.25, 0.2607], ["Al", 0.5, 0.5, 0.2607], ["In", 0.75, 0.75, 0.2607], ["As", 0.1142, 0.375, 0.2172], ["As", 0.3858, 0.125, 0.2172], ["As", 0.1142, 0.875, 0.2172], ["As", 0.3858, 0.625, 0.2172], ["As", 0.6142, 0.375, 0.2172], ["As", 0.8858, 0.125, 0.2172], ["As", 0.6142, 0.875, 0.2172], ["As", 0.8858, 0.625, 0.2172], ["Al", 0.0, 0.25, 0.1738], ["In", 0.25, 0.0, 0.1738], ["Al", 0.0, 0.75, 0.1738], ["In", 0.25, 0.5, 0.1738], ["Al", 0.5, 0.25, 0.1738], ["In", 0.75, 0.0, 0.1738], ["Al", 0.5, 0.75, 0.1738], ["In", 0.75, 0.5, 0.1738], ["As", 0.1142, 0.125, 0.1303], ["As", 0.3858, 0.375, 0.1303], ["As", 0.1142, 0.625, 0.1303], ["As", 0.3858, 0.875, 0.1303], ["As", 0.6142, 0.125, 0.1303], ["As", 0.8858, 0.375, 0.1303], ["As", 0.6142, 0.625, 0.1303], ["As", 0.8858, 0.875, 0.1303], ["Al", 0.004, 0.0006, 0.0881], ["In", 0.2523, 0.2536, 0.083], ["Al", 0.0081, 0.4871, 0.0868], ["In", 0.2588, 0.7446, 0.0879], ["Al", 0.5013, 0.9977, 0.0878], ["In", 0.753, 0.251, 0.0838], ["Al", 0.5064, 0.4873, 0.085], ["In", 0.747, 0.7493, 0.0902], ["As", 0.1159, 0.3731, 0.0359], ["As", 0.406, 0.1259, 0.0418], ["As", 0.1197, 0.8744, 0.0471], ["As", 0.3991, 0.6194, 0.0436], ["As", 0.6108, 0.3533, 0.0318], ["As", 0.9097, 0.1337, 0.0422], ["As", 0.6136, 0.8698, 0.0469], ["As", 0.8841, 0.619, 0.0527], ["Al", 0.0389, 0.2113, 0.987], ["In", 0.2494, 0.0098, 0.0073], ["Al", 0.9838, 0.7569, 0.0106], ["In", 0.2206, 0.5535, 0.0032], ["Al", 0.5386, 0.1631, 0.9847], ["In", 0.7711, 0.9937, 0.0115], ["Al", 0.5229, 0.7377, 0.9999], ["In", 0.7585, 0.5028, 0.0053], ["Si", 0.2466, 0.1018, 0.5321], ["N", 0.7222, 0.8733, 0.9236], ["O", 0.1466, 0.6962, 0.7112], ["N", 0.0162, 0.0898, 0.5997], ["Si", 0.8199, 0.1661, 0.5422], ["Si", 0.7543, 0.4606, 0.6851], ["Si", 0.8782, 0.4023, 0.8344], ["N", 0.8149, 0.1759, 0.7351], ["N", 0.0764, 0.872, 0.5689], ["N", 0.1645, 0.1347, 0.9739], ["N", 0.6323, 0.5623, 0.7976], ["N", 0.29, 0.5267, 0.6146], ["Si", 0.3422, 0.7626, 0.8422], ["N", 0.0984, 0.0536, 0.5238], ["N", 0.7443, 0.9099, 0.8462], ["Si", 0.8763, 0.3914, 0.5107], ["N", 0.0835, 0.4686, 0.9278], ["Si", 0.7721, 0.3741, 0.598], ["Si", 0.0136, 0.5539, 0.5479], ["Si", 0.3825, 0.6503, 0.93], ["Si", 0.7577, 0.6274, 0.8104], ["N", 0.4076, 0.314, 0.6095], ["O", 0.2136, 0.9592, 0.6165], ["Si", 0.5221, 0.5862, 0.68], ["N", 0.7693, 0.4201, 0.4766], ["Si", 0.1157, 0.5652, 0.7171], ["Si", 0.7108, 0.9583, 0.6594], ["N", 0.0148, 0.0589, 0.7174], ["N", 0.6207, 0.4047, 0.5971], ["N", 0.2799, 0.5602, 0.9422], ["N", 0.9929, 0.4766, 0.5036], ["Si", 0.9453, 0.5343, 0.6422], ["Si", 0.5158, 0.3411, 0.7059], ["Si", 0.9844, 0.1485, 0.897], ["N", 0.4407, 0.6264, 0.722], ["O", 0.6817, 0.6131, 0.435], ["N", 0.2027, 0.7147, 0.6219], ["Si", 0.6255, 0.9902, 0.928], ["N", 0.3911, 0.3427, 0.4496], ["Si", 0.7544, 0.7937, 0.9637], ["N", 0.8329, 0.4277, 0.642], ["N", 0.328, 0.8201, 0.7521], ["Si", 0.5196, 0.3129, 0.5764], ["Si", 0.3662, 0.322, 0.4983], ["N", 0.8082, 0.2269, 0.5886], ["N", 0.6686, 0.583, 0.678], ["O", 0.142, 0.8169, 0.4896], ["O", 0.0281, 0.2855, 0.7067], ["Si", 0.3862, 0.8611, 0.9262], ["N", 0.8811, 0.6543, 0.6547], ["N", 0.297, 0.9584, 0.528], ["N", 0.8736, 0.9638, 0.7743], ["Si", 0.2423, 0.5786, 0.5092], ["N", 0.7998, 0.6815, 0.8584], ["N", 0.8036, 0.9968, 0.622], ["N", 0.0741, 0.6534, 0.9855], ["Si", 0.3899, 0.17, 0.6029], ["N", 0.0302, 0.5212, 0.5998], ["O", 0.0348, 0.5383, 0.7544], ["Si", 0.3322, 0.4035, 0.6384], ["O", 0.5521, 0.2554, 0.8547], ["N", 0.4933, 0.3435, 0.5282], ["Si", 0.5862, 0.0758, 0.5432], ["Si", 0.1336, 0.8458, 0.6198], ["N", 0.71, 0.6375, 0.5137], ["O", 0.1461, 0.1263, 0.6584], ["O", 0.7492, 0.8096, 0.5584], ["N", 0.6582, 0.6839, 0.969], ["O", 0.4209, 0.6997, 0.8079], ["N", 0.4751, 0.9876, 0.7141], ["N", 0.9093, 0.032, 0.4694], ["Si", 0.5825, 0.2103, 0.9003], ["Si", 0.2217, 0.4598, 0.9148], ["O", 0.6082, 0.0554, 0.6544], ["Si", 0.4697, 0.4828, 0.5201], ["Si", 0.7364, 0.3971, 0.8943], ["N", 0.9697, 0.34, 0.8007], ["N", 0.2939, 0.9727, 0.9415], ["O", 0.6639, 0.3106, 0.9208], ["Si", 0.3748, 0.4978, 0.7251], ["N", 0.4867, 0.6268, 0.6336], ["Si", 0.2315, 0.8892, 0.7851], ["N", 0.515, 0.1657, 0.5747], ["Si", 0.0008, 0.13, 0.4909], ["O", 0.0626, 0.0398, 0.9121], ["N", 0.3271, 0.4634, 0.5128], ["N", 0.7051, 0.1158, 0.5155], ["N", 0.4336, 0.4444, 0.6796], ["N", 0.8345, 0.4212, 0.7299], ["N", 0.8907, 0.4408, 0.8863], ["O", 0.0778, 0.1476, 0.4507], ["O", 0.1751, 0.5906, 0.4668], ["Si", 0.4249, 0.9189, 0.503], ["O", 0.9255, 0.6499, 0.9239], ["O", 0.3401, 0.6814, 0.5095], ["Si", 0.4416, 0.7069, 0.5419], ["Si", 0.7466, 0.6823, 0.6431], ["Si", 0.0662, 0.2285, 0.8162], ["N", 0.8605, 0.834, 0.9907], ["N", 0.2577, 0.1466, 0.5813], ["Si", 0.7583, 0.0575, 0.8591], ["Si", 0.1854, 0.0712, 0.9293], ["N", 0.2342, 0.9448, 0.6995], ["Si", 0.8418, 0.5872, 0.8929], ["Si", 0.6718, 0.7841, 0.5181], ["O", 0.2057, 0.2542, 0.8165], ["Si", 0.1365, 0.8328, 0.7108], ["N", 0.735, 0.8715, 0.4844], ["O", 0.2384, 0.5008, 0.7291], ["Si", 0.7655, 0.8869, 0.7969], ["Si", 0.7438, 0.3048, 0.738], ["N", 0.8629, 0.5235, 0.8061], ["Si", 0.7866, 0.595, 0.5552], ["N", 0.5234, 0.8066, 0.5208], ["Si", 0.5793, 0.5536, 0.5978], ["N", 0.3918, 0.8922, 0.4557], ["Si", 0.1622, 0.5844, 0.5989], ["N", 0.7489, 0.3471, 0.848], ["Si", 0.9393, 0.1763, 0.7057], ["N", 0.282, 0.2056, 0.5008], ["Si", 0.5846, 0.4465, 0.7787], ["Si", 0.0094, 0.5734, 0.9534], ["N", 0.0557, 0.4974, 0.6774], ["Si", 0.1074, 0.3626, 0.6785], ["O", 0.9129, 0.65, 0.5505], ["Si", 0.1631, 0.896, 0.5262], ["Si", 0.6147, 0.6278, 0.9227], ["O", 0.767, 0.7502, 0.7871], ["N", 0.6371, 0.0475, 0.9741], ["O", 0.6217, 0.9719, 0.5725], ["Si", 0.9307, 0.4562, 0.7672], ["Si", 0.4377, 0.7321, 0.7589], ["O", 0.5022, 0.0322, 0.5081], ["N", 0.3608, 0.7471, 0.8913], ["Si", 0.1604, 0.0881, 0.6128], ["Si", 0.6861, 0.544, 0.4752], ["Si", 0.9683, 0.3808, 0.9274], ["N", 0.6564, 0.0888, 0.8932], ["Si", 0.0052, 0.9982, 0.5613], ["N", 0.2733, 0.372, 0.8841], ["Si", 0.7722, 0.0348, 0.7473], ["Si", 0.7215, 0.8013, 0.8774], ["O", 0.4842, 0.2105, 0.6995], ["O", 0.6065, 0.7239, 0.8878], ["N", 0.2734, 0.1333, 0.8925], ["N", 0.7082, 0.6184, 0.5976], ["Si", 0.3425, 0.9548, 0.7319], ["N", 0.0999, 0.8817, 0.7602], ["N", 0.6924, 0.8241, 0.6372], ["N", 0.8814, 0.1011, 0.8714], ["O", 0.5557, 0.7949, 0.7469], ["N", 0.1525, 0.5987, 0.5477], ["O", 0.5417, 0.5125, 0.4778], ["N", 0.2296, 0.3336, 0.6614], ["N", 0.0679, 0.2341, 0.8675], ["O", 0.292, 0.0144, 0.7726], ["O", 0.3825, 0.7506, 0.5819], ["Si", 0.3471, 0.6624, 0.617], ["N", 0.9152, 0.2424, 0.512], ["Si", 0.5951, 0.9226, 0.7353], ["N", 0.4854, 0.9587, 0.912], ["N", 0.8715, 0.023, 0.5445], ["O", 0.4939, 0.5675, 0.9254], ["Si", 0.7995, 0.9936, 0.4989], ["Si", 0.3913, 0.077, 0.9165], ["N", 0.9638, 0.244, 0.939], ["N", 0.5037, 0.5792, 0.5547], ["Si", 0.8791, 0.1222, 0.6179], ["N", 0.8203, 0.4449, 0.5556], ["N", 0.4679, 0.4103, 0.7509], ["O", 0.8927, 0.1778, 0.6609], ["O", 0.0457, 0.1072, 0.7937], ["N", 0.6529, 0.3155, 0.7783], ["Si", 0.6618, 0.2553, 0.8242], ["Si", 0.2176, 0.2521, 0.8663], ["N", 0.2407, 0.8481, 0.8314], ["N", 0.4764, 0.1855, 0.9339], ["Si", 0.7234, 0.8993, 0.5932], ["Si", 0.0115, 0.9996, 0.7647], ["Si", 0.1154, 0.0132, 0.6834], ["O", 0.7177, 0.1333, 0.82], ["N", 0.658, 0.3533, 0.6992], ["N", 0.0652, 0.8783, 0.6658], ["N", 0.72, 0.9533, 0.7082], ["O", 0.9107, 0.4659, 0.9643], ["N", 0.6612, 0.9741, 0.7755], ["N", 0.4161, 0.7623, 0.9616], ["Si", 0.492, 0.087, 0.677], ["O", 0.3948, 0.0943, 0.6432], ["N", 0.717, 0.5304, 0.9122]]}, "definitions": "The barrier for holes is the channel's valence edge less the insulator's, and that for electrons is the insulator's conduction edge less the channel's. By our own rule, the glass's valence edge passes over one filled level for every 20 anions, which in oxides usually puts it 0.2 to 0.7 eV under the highest, and with nitrogen can put it further. Its conduction edge passes over up to as many empty levels that are spread over fewer than ten atoms.", "run_times": ["r²SCAN and HSE06 on the channel's crystal in our DFT code (8 atoms): 322 s on 16 vCPUs (Intel Xeon).", "melt, quench and vibrations of the glass with PET-MAD, 6 runs (129 atoms): 2,822 to 3,154 s each on 4 vCPUs (AMD EPYC).", "r²SCAN relaxation of the glass in our DFT code, 5 runs (129 atoms): 83 to 142 s each on 16 vCPUs (AMD EPYC, Intel Xeon).", "levels of the glass in our DFT code, once with HSE06 and twice with dielectric-dependent PBE0, 5 runs (129 atoms): 141 to 441 s each on 16 vCPUs (AMD EPYC, Intel Xeon).", "r²SCAN relaxation of the glass in our DFT code, with no result: 363 s on 16 vCPUs (Intel Xeon).", "melt and quench of the insulator on the channel with PET-MAD, 10 runs (278 atoms): 518 to 1,858 s each on 16 vCPUs (AMD EPYC, Intel Xeon).", "r²SCAN relaxation of the stack in our DFT code, 10 runs (278 atoms): 185 to 518 s each on 16 vCPUs (AMD EPYC, Intel Xeon)."]}